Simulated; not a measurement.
{"formula": "AlAs", "space_group": "P6_3/mmc", "property": "phonon spectrum", "method": {"name": "harmonic phonons by finite displacements in r²SCAN", "program": "Our DFT code for the forces and phonopy 4.13 for the interpolation, with our own scripts for the force constants and sums", "known_error": "In our tests on crystals that r²SCAN makes metals without moments, the entropy at 298 K was typically 2% from the measured one and at worst 13% too low (13 crystals), the highest optical frequency at Γ, without any longitudinal shift, typically 4% and at worst 14% (14), and the zone's boundary wasn't tested."}, "notes": ["The force constants are from frozen waves at 8 distinct wavevectors, on a superlattice that is at least 11 Å across.", "The electrons are smeared by 0.15 eV, which weakens any anomaly that comes from the Fermi surface.", "The sums over the modes are given whether or not the crystal survives to each temperature, and leave out anharmonicity, thermal expansion and the electrons' part.", "The k-points can move a metal's low modes far: in our tests a denser mesh raised one by half in one metal, and made a large imaginary one real in another.", "An instability that the Fermi surface causes between the calculated wavevectors could be missed, as could a weak one to a uniform strain.", "The Debye temperature is that of a Debye spectrum with the same mean frequency, and can lie far from the usual one, which rests on the sound waves.", "The dispersion's lines are in the reciprocal axes of the conventional cell, and run from Γ up to the wave that doubles the primitive cell. A point with * is interpolated, which is least sure for the lowest branches, and can make a real mode imaginary.", "The remaining notes are on the crystal's structure and ground state.", "A real form can lie above another if it is made at high pressure or temperature. DFT can also misrank two forms, as r²SCAN puts rutile above anatase, and hcp Co above bcc."], "structure": {"cell": {"a": 3.761, "c": 5.902}, "sites": [["Al", "2a", 0, 0, 0], ["As", "2c", "1/3", "2/3", 0.25]], "relaxed_in": "r²SCAN", "starting_structure": "a calculated one from the Materials Project"}, "values": {"has_imaginary_modes": false, "highest_frequency_cm-1": 410, "optical_frequencies_at_gamma_cm-1": [165, 166, 166, 168, 168, 192, 259, 259, 410], "frequencies_at_zone_boundary_cm-1": {"A": [78, 78, 78, 78, 142, 142, 248, 248, 248, 248, 333, 333], "M": [86, 93, 127, 131, 135, 157, 204, 207, 235, 260, 271, 353], "L": [115, 115, 122, 122, 162, 162, 229, 229, 261, 261, 272, 272]}, "dispersion_cm-1": {"(ζ, 0, 0)": {"ζ = 0": [0, 0, 0, 165, 166, 166, 168, 168, 192, 259, 259, 410], "ζ = 1/8*": [32, 32, 72, 152, 161, 166, 170, 173, 207, 256, 277, 385], "ζ = 1/4": [62, 64, 132, 138, 154, 155, 174, 184, 225, 254, 297, 346], "ζ = 3/8*": [83, 85, 133, 137, 148, 154, 182, 199, 234, 257, 284, 347], "ζ = 1/2": [86, 93, 127, 131, 135, 157, 204, 207, 235, 260, 271, 353]}, "(ζ, ζ, 0)": {"ζ = 0": [0, 0, 0, 165, 166, 166, 168, 168, 192, 259, 259, 410], "ζ = 1/6*": [73, 88, 133, 142, 149, 153, 173, 191, 228, 258, 300, 328], "ζ = 1/4": [106, 107, 129, 137, 149, 177, 187, 211, 231, 252, 273, 310], "ζ = 1/3*": [95, 128, 128, 141, 178, 178, 195, 224, 224, 243, 243, 303], "ζ = 1/2": [86, 93, 127, 131, 135, 157, 204, 207, 235, 260, 271, 353]}, "(0, 0, ζ)": {"ζ = 0": [0, 0, 0, 165, 166, 166, 168, 168, 192, 259, 259, 410], "ζ = 1/8*": [22, 22, 45, 141, 141, 184, 188, 193, 193, 259, 259, 406], "ζ = 1/4*": [43, 43, 84, 117, 117, 179, 216, 216, 232, 258, 258, 393], "ζ = 3/8*": [61, 61, 96, 96, 116, 163, 235, 235, 255, 255, 285, 369], "ζ = 1/2": [78, 78, 78, 78, 142, 142, 248, 248, 248, 248, 333, 333]}}, "density_of_states": {"bin_width_cm-1": 25, "percent_of_modes": [0, 1, 2, 8, 12, 12, 14, 6, 8, 13, 14, 5, 3, 2, 1, 0, 0]}, "mean_frequency_cm-1": 188, "mean_frequency_by_element_cm-1": {"Al": 221, "As": 156}, "debye_temperature_of_the_mean_frequency_K": 362, "widest_gap_cm-1": 0, "zero_point_energy_meV_per_atom": 35.0, "vibrational_free_energy_meV_per_atom": {"50 K": 35, "100 K": 32, "200 K": 16, "298 K": -11, "600 K": -135, "1000 K": -358}, "vibrational_entropy_J_per_K_mol_atoms": {"50 K": 2.2, "100 K": 8.9, "200 K": 21.5, "298 K": 30.4, "600 K": 47.1, "1000 K": 59.7}, "isochoric_heat_capacity_J_per_K_mol_atoms": {"50 K": 5.5, "100 K": 14.2, "200 K": 21.2, "298 K": 23.1, "600 K": 24.5, "1000 K": 24.8}, "isochoric_specific_heat_at_298_K_J_per_g_K": 0.453, "mean_on_site_force_constant_N_per_m": {"Al": 85, "As": 122}, "rms_displacement_along_one_axis_at_298_K_Å": {"Al": 0.099, "As": 0.083}, "rms_displacement_along_one_axis_at_0_K_Å": {"Al": 0.057, "As": 0.041}, "rms_displacement_by_axis_at_298_K_Å": {"Al": {"c": 0.095, "perpendicular to c": 0.101}, "As": {"c": 0.09, "perpendicular to c": 0.08}}}, "measured": ["Measured on AlAs (cubic, F-43m): Debye temperature 417 K (300 K).", "Measured on AlAs (sphalerite, F-43m): Debye temperature 417 K.", "Measured on AlAs (F-43m): heat capacity 43.2 J/(mol K) (300 K, handbook value).", "Measured on AlAs (F-43m): heat capacity 45.8 J/(mol K) (298.15 K).", "Measured on AlAs (zinc blende, F-43m): highest zone-centre phonon 363 cm⁻¹ (Raman).", "Measured on AlAs (F-43m): standard entropy 30.12 J/(K·mol of atoms) (298.15 K).", "Measured on AlAs (cubic, F-43m): standard entropy 60.2 J/(mol K) (298 K).", "Measured on AlAs (F-43m): standard entropy 60.25 J/(mol K), or 30.12 J/(K·mol of atoms) (298.15 K)."], "ground_state": {"method": "r²SCAN", "program": "our DFT code", "energy_above_hull_meV_per_atom": 318, "magnetic_order": "none"}, "repeats": [{"of": "harmonic phonons", "report": ["VASP repeated the harmonic phonons with r²SCAN, on our DFT code's structure, at all its wavevectors.", "Stability of the harmonic phonons in r²SCAN: no mode is imaginary at the wavevectors that were calculated, and the interpolation finds none between them, though it can miss a weak instability to a uniform strain.", "At Γ the optical modes are at 165, 167 (×2), 168 (×2), 191, 258 (×2) and 409 cm⁻¹. No mode elsewhere is higher.", "On the zone's boundary, where a wave doubles the cell, the lowest mode at each point is 79 cm⁻¹ at A, 86 cm⁻¹ at M and 116 cm⁻¹ at L. The softest has 64% of its kinetic energy on As and 36% on Al, and moves the atoms mostly perpendicular to c. Al moves furthest.", "The spectrum has no gap wider than 6 cm⁻¹.", "The mean frequency is 188 cm⁻¹. By element it is 221 for Al and 156 for As. At 298 K the root-mean-square displacement along one axis, averaged over all directions, is 0.099 Å for Al and 0.083 Å for As.", "The zero-point energy is 35.0 meV per atom, and the vibrational free energy, with it, is −11 meV per atom at 298 K, −135 at 600 K and −358 at 1000 K. At 298 K the entropy is 30.3 and the heat capacity at constant volume 23.1 J/(K·mol of atoms), which is 93% of 3R. These leave out anharmonicity, thermal expansion and the electrons' part.", "For this check both codes moved the atoms by about 0.025 Å, and not the first run's 0.003, so our test by energy that the electrons kept their state is looser. VASP's energy at rest isn't tested, since the codes' energies can't be compared.", "VASP repeated the forces on our DFT code's structure."], "run_times": {"this_calculation": ["Our DFT code, r²SCAN single point, 18 runs: from 12 s (4 atoms, 2,560 k-points) to 65 s (16 atoms, 640 k-points) on 16 vCPUs (AMD EPYC), summing to 12 min.", "phonopy, phonon spectrum and thermal properties from given force constants (4 atoms): 2 s on 4 vCPUs (Intel Xeon)."]}}], "notes_on_the_results": {"notes": ["The zone's boundary is listed only where a wave doubles the cell. The softest mode there has 64% of its kinetic energy on As and 36% on Al, and moves the atoms mostly perpendicular to c. Al moves furthest.", "The spectrum has no gap wider than 6 cm⁻¹.", "The remaining notes are on the crystal's structure and ground state.", "The crystal lies 318 meV per atom above another structure of this formula, a measured one (COD 1540257) in space group F-43m."]}, "run_times": {"this_property": ["Our DFT code, r²SCAN single point (4 atoms, 2,560 k-points): 15 s on 4 vCPUs (AMD EPYC).", "Our DFT code, r²SCAN single point, 18 runs: from 18 s (4 atoms, 2,560 k-points) to 93 s (16 atoms, 640 k-points) on 16 vCPUs (AMD EPYC), summing to 17 min.", "phonopy, phonon spectrum and thermal properties from given force constants (4 atoms): 2 s on 4 vCPUs (AMD EPYC).", "phonopy, phonon density of states from given force constants (4 atoms): 2 s on 4 vCPUs (AMD EPYC).", "phonopy, phonon dispersion from given force constants (4 atoms): 2 s on 4 vCPUs (AMD EPYC).", "Together these used 4.4 vCPU-hours."]}}